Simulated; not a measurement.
{"formula": "Cr2O3", "space_group": "R-3c", "property": "core-level binding energy in X-ray photoemission", "of": {"line": "Cr 2p3/2"}, "method": {"name": "HSE06 without the valence electrons' spin–orbit coupling, with a core electron taken out of one atom in a supercell of 80 atoms, and the valence electrons relaxed (ΔSCF)", "program": "dft", "known_error": "In our tests without moments, this calculation in HSE06 put 15 measured lines of elements past Ti too low by 0.4 to 2.8 eV, so only differences between one element's crystals should be set against measurements."}, "notes": ["The spins were started in the crystal's antiferromagnetic order, but without its U. The calculated moment on Cr, if it is real, would split the line into a multiplet. The hole's spin is lined up with it in the cheaper way, and only that one energy is given. Whether the hole leaves its atom in the same spin state isn't checked.", "Counted from the valence band's top, an energy tells as much of that top as of the atom's charge, and a spectrum that is counted from the Fermi level would lie higher.", "The energies are the calculation's own, with no measured line to set their scale. In the supercell, the DFT code's search for a lower state of the electrons was off. Satellites, vibrations and surfaces are left out.", "The remaining notes are on the crystal's structure and ground state.", "In our tests on oxides, the gap in r²SCAN with a U missed measured ones by 0.5 eV on average, and was about as often too wide as too narrow.", "r²SCAN+U can choose the wrong magnetic order, or give one to a crystal that really has none."], "structure": {"cell": {"a": 4.967, "c": 13.635}, "sites": [["Cr", "12c", 0, 0, 0.1525], ["O", "18e", 0.3057, 0, 0.25]], "relaxed_in": "r²SCAN+U (U = 1 eV on Cr)", "starting_structure": "a measured one from the Crystallography Open Database"}, "values": {"binding_energy_from_the_valence_band_top_eV": 573.0, "counted_from": "the valence band's top"}, "ground_state": {"method": "r²SCAN+U", "program": "dft", "energy_above_hull_meV_per_atom": 0, "magnetic_order": "antiferromagnetic"}, "notes_on_the_results": {"notes": ["The same calculation in plain r²SCAN gives 577.01 eV. Part of that difference is the core's own, and alike in all of the element's crystals.", "The hole leaves the supercell charged. The DFT code adds 0.34 eV for its periodic images, with the electrons' permittivity of 6.6 to 6.9 that it gives in PBEsol+U."]}, "run_times": {"this_property": ["HSE06 single point (10 atoms, 72 k-points, spin-polarised): 22 s on 16 vCPUs (AMD EPYC).", "PBEsol+U DFPT permittivity and Born charges with their ground state (10 atoms, 98 k-points, further k-points of its own for the field's response, spin-polarised): 27 s on 4 vCPUs (AMD EPYC).", "pydefect, image-charge correction: 2 s on 4 vCPUs (AMD EPYC).", "HSE06 ΔSCF core-level binding energy from a ground state and a core-hole run (80 atoms, 9 k-points, spin-polarised): 70 min on 16 vCPUs (AMD EPYC).", "r²SCAN+U single point (10 atoms, 72 k-points, spin-polarised): 7 s on 4 vCPUs (AMD EPYC).", "r²SCAN single point (10 atoms, 72 k-points, spin-polarised): 7 s on 4 vCPUs (AMD EPYC).", "r²SCAN ΔSCF core-level binding energy from a ground state and a core-hole run (80 atoms, 9 k-points, spin-polarised): 2.4 min on 16 vCPUs (AMD EPYC).", "Together these used 19 vCPU-hours."]}}